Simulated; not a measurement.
{"formula": "Ca5(PO4)3", "space_group": "P6_3/m", "property": "band gap", "method": {"name": "HSE06, without phonons or spin–orbit coupling", "program": "dft", "known_error": "In our tests HSE06 closed several narrow gaps, of up to 0.3 eV, and an optical one of 0.75 eV. A zero can also be false where the real crystal has a lower symmetry."}, "notes": ["The calculation keeps the crystal's symmetry, so it could miss a gap that needs orbitals or charges to order, or atoms to pair."], "values": {"band_gap_eV": 0.0}, "structure": {"cell": {"a": 9.514, "c": 6.766}, "sites": [["Ca", "4f", "1/3", "2/3", 0.0024], ["Ca", "6h", -0.0023, 0.2499, 0.25], ["P", "6h", 0.4035, 0.3718, 0.25], ["O", "6h", 0.1522, 0.6631, 0.25], ["O", "6h", 0.5344, 0.1259, 0.25], ["O", "12i", 0.0869, 0.3474, 0.567]], "relaxed_in": "r²SCAN", "starting_structure": "a calculated one from the Materials Project"}, "ground_state": {"method": "r²SCAN", "program": "dft", "energy_above_hull_meV_per_atom": 39, "band_gap_eV": 0.0, "magnetic_order": "none"}, "notes_on_the_results": {"notes": ["The remaining notes are on the crystal's structure and ground state.", "The ground state's Fermi level lies about 0.8 eV above a gap of about 3.8 eV, with 2 electrons between them for every 40 atoms."]}, "run_times": {"this_property": ["HSE06 single point with band energies (40 atoms, 36 k-points, bands at 3 k-points): 1.8 min on 32 vCPUs (AMD EPYC)."]}}